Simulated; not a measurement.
{"formula": "BaNiO3", "space_group": "P6_3/mmc", "property": "point defect", "of": {"defect": "Co on Ni's site"}, "method": {"name": "r²SCAN supercell at one k-point, searched from several starting structures in PBEsol, corrected for its size, and set against HSE06's band edges", "program": "VASP 6.6.1, with our DFT code for the band edges and the permittivity, and pydefect 0.10.1 for the correction", "known_error": "Twenty-nine levels of Ti to Cu, nearly all in tetrahedral semiconductors, were 0.2 eV from measured ones on average, but both in gaps of over 3.5 eV were 0.8 too high; formation energies were 0.5 eV off for Schottky and Frenkel pairs, nearly all in halides, and a like calculation of neutral oxygen vacancies was 0.8 eV off."}, "notes": ["Charges from +1 to −3 were calculated, in a supercell of 60 atoms whose images lie 9.6 Å apart. There, at one mean-value k-point, away from Γ, VASP relaxed 23 defect structures with PBEsol, and then, with r²SCAN, the best at each charge that the defect held. A relaxation stops, often at its first step in the second functional, once it is predicted to gain under 4 meV more in the first or 8 meV in the second, and that gain is counted. One that runs out of steps may have up to 50 meV left. The size correction (after Kumagai and Oba) uses a static permittivity of 12 to 103 by axis.", "Where Co has a partly filled d or f shell, its levels are less sure, since r²SCAN misplaces such a shell.", "Only the nearest neighbours are listed, so longer bonds may be left out. The host's Ni may turn high-spin beside a defect, which wasn't sought, so lower states may have been missed. In such a compound of Ni, HSE06's gap may be too wide as well as too narrow, and the levels' depths err with it. The edges' error also passes into the formation energies of charged states, and of those with a shallow or localised carrier.", "The remaining notes are on the crystal's structure and ground state.", "The gap in r²SCAN is typically 20 to 30% too narrow, by our tests."], "values": {"host_band_gap_eV": 3.25, "stable_charges": [1, 0, -1], "transition_levels": [{"charges": "+1/0", "above_valence_band_eV": 1.32, "below_conduction_band_eV": 1.93}, {"charges": "0/-1", "above_valence_band_eV": 2.14, "below_conduction_band_eV": 1.11}], "formation_energy_with_fermi_level_at_valence_band_top_eV": {"+1": -1.26, "0": 0.06, "-1": 2.2}, "formation_energy_with_fermi_level_in_mid_gap_eV": 0.06, "growth_for_these_energies": {"favours_the_defect": "most", "chemical_potentials_from_elements_at_0_K_eV": {"Co": -2.27, "Ni": -1.8}, "in_equilibrium_with": ["solid BaCoO₃ from the Materials Project"]}, "unpaired_electrons": {"+1": 2, "0": 1, "-1": 0}, "capture_of_a_carrier": {"charge_before": 1, "captures": "electron", "zero_phonon_line_eV": 1.93, "relaxation_energy_eV": 0.51, "mean_phonon_energy_meV": 50, "huang_rhys_factor": 10.2, "classical_barrier_to_nonradiative_capture_eV": 0.98, "emission_peak_if_radiative_eV": 1.42, "emission_width_at_300_K_eV": 0.44}}, "structure": {"cell": {"a": 5.65, "c": 4.779}, "sites": [["Ba", "2c", "1/3", "2/3", 0.25], ["Ni", "2a", 0, 0, 0], ["O", "6h", 0.8533, 0.7066, 0.25]], "relaxed_in": "r²SCAN", "starting_structure": "a calculated one from the Materials Project"}, "ground_state": {"method": "r²SCAN", "program": "our DFT code", "energy_above_hull_meV_per_atom": 0, "magnetic_order": "none"}, "notes_on_the_results": {"notes": ["Aligned by the mean electrostatic potential, HSE06's valence-band top lies 1.19 eV below r²SCAN's, and its conduction-band bottom 0.45 eV above r²SCAN's, whose gap is 1.61 eV with the supercell's settings. Unless it is said below, a deep level stays put while those edges move, so its depth changes by that edge's shift.", "At a charge of −1, it has 6 O at 1.90 Å, where Ni had 6 O at 1.87 Å. At a charge of 0, with one unpaired electron and 77% of the atoms' spin on one Co, it has 6 O at 1.84 to 1.89 Å, where Ni had 6 O at 1.87 Å. At a charge of +1, with two unpaired electrons and 60% of the atoms' spin on one Co, it has 6 O at 1.85 Å, where Ni had 6 O at 1.87 Å.", "At a charge of +1 the defect can capture an electron from the conduction-band bottom, which frees 1.93 eV. The atoms then move, by 1.9 amu^½ Å in mass-weighted distance, and give 0.51 eV to phonons, so the emission peaks at 1.42 eV. Of that relaxation, 0.33 eV is the correction for the cell's size, mostly for the ions' polarisation beyond it. The motion and its forces are only those within the cell. By the forces that set off that motion, the phonons' mean energy is 50 meV, and so the Huang–Rhys factor is 10. That makes the band 0.38 eV wide at half its height in the cold, and 0.44 eV at 300 K. The two states' parabolas cross 0.98 eV up, which is the classical barrier to capture without light. Any error in HSE06's gap passes into these energies. Stiff modes rule the phonons' mean energy, so the Huang–Rhys factor is a lower bound. This isn't the light of a transition within Co's own d or f shells, which wasn't calculated. The electron is taken from its band's edge, though by this method it first traps itself in this crystal, by 0.63 eV, which would lower the zero-phonon line by as much. In our tests in GaN, this method's emission peaks were 0.15 to 0.9 eV too low.", "O₂ is taken as no richer than at 1000 K and 1 bar, and all else is at 0 K. With the Fermi level less than 1.26 eV above the valence-band top, or less than 1.05 eV below the conduction-band bottom, its energy is below zero, so it would form until it had pushed the Fermi level back.", "The remaining notes are on the crystal's structure and ground state.", "The crystal's relaxation began in space group P6_3mc with 10 atoms in the primitive cell, and ended within 0.03 Å of the higher symmetry of space group P6_3/mmc."]}, "run_times": {"this_property": ["Our DFT code, r²SCAN single point (10 atoms, 80 k-points): 7 s on 4 vCPUs (AMD EPYC).", "Our DFT code, HSE06 single point with band energies (10 atoms, 80 k-points, bands at 2 k-points): 26 s on 16 vCPUs (AMD EPYC).", "Our DFT code, r²SCAN single point with band energies (10 atoms, 150 k-points, bands at 4 k-points): 11 s on 4 vCPUs (AMD EPYC).", "Our DFT code, r²SCAN DFPT Γ-point phonons, permittivity and Born charges with their ground state (10 atoms, 150 k-points, further k-points of its own for the field's response): 18 s on 16 vCPUs (AMD EPYC).", "Our DFT code, r²SCAN DFPT Γ-point phonons with their ground state (10 atoms, 576 k-points): 32 s on 16 vCPUs (AMD EPYC).", "pydefect, finite-size charge corrections, 24 runs: 2 to 3 s each on 4 vCPUs, summing to 61 s.", "Its runs, timed or not, include those on the perfect crystal, and any on an element, but not those behind its hull of competing phases."]}}